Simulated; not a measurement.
{"formula": "CsSnI3", "space_group": "Pnma", "property": "the gap, split-off energies, and Rashba and valley splittings of an insulator", "method": {"name": "a study of the band edges with spin–orbit coupling, starting from the crystal as relaxed in r²SCAN+rVV10", "program": "dft", "settings": {"functional": "r2SCAN"}, "run_in": "r²SCAN with spin–orbit coupling", "as_run": ["The DFT code calculated the crystal again in r²SCAN with spin–orbit coupling, self-consistently and with no atom moved."], "in_general": "The DFT code finds the band edges self-consistently with spin–orbit coupling, on the ground state's structure. A Rashba or other linear coefficient is half the slope at which the spins' branches part, from where time reversal joins them. In r²SCAN, split-off energies lie typically 5% under the measurements in Carrier and Wei (arXiv:cond-mat/0403409). One giant Rashba splitting matches Sakano's photoemission (arXiv:1205.3005). The gaps are too narrow. The DFT code gives the levels and spins. Our own scripts take their differences and slopes, and take the crystal field out of a split-off energy by Hopfield's model.", "caveats": ["Two forms have this group. This is the yellow one, and the black perovskite is calculated apart."]}, "notes": ["The DFT code calculated the crystal again in r²SCAN with spin–orbit coupling, self-consistently and with no atom moved.", "The crystal has an inversion, which with time reversal keeps every level twofold, so no band's spins are split."], "structure": {"cell": {"a": 10.393, "b": 4.711, "c": 17.707}, "sites": [["Cs", "4c", 0.0856, 0.25, 0.1694], ["Sn", "4c", 0.3442, 0.25, 0.9383], ["I", "4c", 0.204, 0.25, 0.791], ["I", "4c", 0.3349, 0.25, 0.4993], ["I", "4c", 0.4678, 0.25, 0.1183]], "relaxed_in": "r²SCAN+rVV10", "starting_structure": "a measured one from the Crystallography Open Database"}, "values": {"band_gap_with_spin–orbit_coupling_in_r²SCAN_in_eV": 2.18, "split-off_energy_of_the_valence_edge_in_r²SCAN_in_eV": null, "spin_splitting_at_the_valence_edge_in_r²SCAN_in_meV": 0, "linear_coefficient_of_the_valence_edge's_spin_splitting_in_r²SCAN_in_eV_Å": 0, "share_of_Rashba's_pattern_in_the_valence_edge's_spins_in_r²SCAN_in_%": 0, "share_of_the_valence_edge's_spins_on_one_axis_in_r²SCAN_in_%": null, "overall_share_of_the_valence_edge's_spins_on_one_axis_in_r²SCAN_in_%": null, "split-off_energy_of_the_conduction_edge_in_r²SCAN_in_eV": null, "spin_splitting_at_the_conduction_edge_in_r²SCAN_in_meV": 0, "linear_coefficient_of_the_conduction_edge's_spin_splitting_in_r²SCAN_in_eV_Å": 0, "share_of_Rashba's_pattern_in_the_conduction_edge's_spins_in_r²SCAN_in_%": 0, "share_of_the_conduction_edge's_spins_on_one_axis_in_r²SCAN_in_%": null, "overall_share_of_the_conduction_edge's_spins_on_one_axis_in_r²SCAN_in_%": null, "valley_splitting_of_the_valence_edge_in_r²SCAN_in_meV": 0}, "notes_on_the_results": {"notes": ["Band gap with the coupling: 2.18 eV, indirect, from a point near k = (0, 0.17, 0) to a point near k = (0.42, 0, 0), against 2.33 eV without it. At the conduction edge's k-point the direct gap is only 66 meV wider. Here k is in the reciprocal axes of the conventional cell.", "Without the coupling, neither edge is a threefold level that lies clear of the other bands, so no split-off energy is given."]}, "run_times": {"this_calculation": ["r²SCAN single point, 2 runs (20 atoms): 14 s (12 k-points) and 76 s (48 k-points) on 4 vCPUs.", "r²SCAN single point with band energies, 2 runs (20 atoms, 12 k-points): 13 s (bands at 19 k-points) and 70 s (bands at 37 k-points) on 16 vCPUs.", "r²SCAN single point with band energies (20 atoms, 12 k-points, bands at 7 k-points): 30 s on 4 vCPUs (Intel Xeon).", "r²SCAN+SOC single point with band energies (20 atoms, 12 k-points, with a search for the band edges over many further k-points): 23 s on 16 vCPUs (AMD EPYC).", "Together these used 36 vCPU-minutes."]}}